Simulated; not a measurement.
{"formula": "SrZn2(AsO4)2", "space_group": "P2_1/c", "property": "point defect", "of": {"defect": "Zn vacancy", "site": ["Zn", "4e", 0.4276, 0.0735, 0.7217]}, "method": {"name": "HSE06 supercell at one k-point, with the atoms held where r²SCAN left them after a search in PBEsol, and corrected for its size", "program": "VASP 6.6.1, with our DFT code for the band gap and the permittivities, and pydefect 0.10.1 for the correction", "known_error": "This sort of defect wasn't checked systematically, but donors' levels deeper than 0.1 eV were 0.3 eV from measured ones on average, and anion vacancies' 0.5 eV; it binds localised holes less deeply than our study in r²SCAN, by up to 2 eV in the widest gaps."}, "notes": ["Only the nearest neighbours are listed, so longer bonds may be left out.", "The remaining notes are on the crystal's structure and ground state.", "The gap in r²SCAN is typically 20 to 30% too narrow, by our tests."], "caution": "Some of these results are doubtful; see the notes after them.", "values": {"host_band_gap_eV": 5.08, "stable_charges": [2, 0, -2], "further_charges_may_be_stable": true, "transition_levels": [{"charges": "+2/0", "above_valence_band_eV": 1.18, "below_conduction_band_eV": 3.89}, {"charges": "0/-2", "above_valence_band_eV": 2.06, "below_conduction_band_eV": 3.02}]}, "structure": {"cell": {"a": 8.597, "b": 9.753, "c": 9.278, "beta": 92.06}, "sites": [["Sr", "4e", 0.2487, 0.0834, 0.1149], ["Zn", "4e", 0.0769, 0.6851, 0.0485], ["Zn", "4e", 0.4276, 0.0735, 0.7217], ["As", "4e", 0.0595, 0.0827, 0.7512], ["As", "4e", 0.4503, 0.7033, 0.062], ["O", "4e", 0.0195, 0.0647, 0.312], ["O", "4e", 0.0607, 0.6255, 0.6151], ["O", "4e", 0.0693, 0.2002, 0.6189], ["O", "4e", 0.2382, 0.0664, 0.8324], ["O", "4e", 0.2832, 0.6322, 0.0002], ["O", "4e", 0.4164, 0.2056, 0.5677], ["O", "4e", 0.4283, 0.6331, 0.6186], ["O", "4e", 0.4746, 0.1037, 0.3025]], "relaxed_in": "r²SCAN", "starting_structure": "a measured one from the Crystallography Open Database"}, "ground_state": {"method": "r²SCAN", "program": "our DFT code", "energy_above_hull_meV_per_atom": 0, "magnetic_order": "none"}, "notes_on_the_results": {"notes": ["Charges from +4 to −2 were calculated, in a supercell of 104 atoms whose images lie 12.4 Å apart. There, at one mean-value k-point, away from Γ, VASP relaxed 57 defect structures with PBEsol, and then, with r²SCAN, the best at each charge that the defect held. A relaxation stops, often at its first step in the second functional, once it is predicted to gain under 4 meV more in the first or 8 meV in the second, and that gain is counted. One that runs out of steps may have up to 50 meV left. The size correction (after Kumagai and Oba) uses a static permittivity of 7.1 to 7.6 by axis. Of two sites it is on the one that is lowest at a charge of −2, by 0.18 eV in PBEsol. Its other charges were started only there, and on another site its levels may differ.", "VASP then ran HSE06 on five of the defect's structures and on the perfect cell, with the atoms held. Those are the states that were stable in r²SCAN or might become so, and the hybrid hasn't tested any other charge. The valence-band top is the perfect cell's highest level, moved by r²SCAN's step from its k-point to the true top, and the gap of 5.1 eV is HSE06's by our DFT code.", "As the Fermi level rises through the gap, the defect's charge goes from +2 to 0, then −2. (+2/0) lies 1.18 eV above the valence-band top and 3.89 eV below the conduction-band bottom. It takes more than one electron at once (negative U), and there the charge +1 lies 0.20 eV higher. (0/−2) lies 2.06 eV above the valence-band top and 3.02 eV below the conduction-band bottom. It takes more than one electron at once (negative U), and there the charge −1 lies 0.10 eV higher.", "Counting from the valence-band top, the study from r²SCAN's energies, in the same gap, has (+2/0) at 1.18 eV; (0/−1) unsettled at 1.31 eV; (−1/−2) at 2.67 eV. That study's energy at a charge of −1 isn't plain r²SCAN's, whose self-interaction tends to spread a carrier. The trapped hole's energy is taken from its orbital, as calculated in the same structure without that carrier.", "At a charge of −2, its 4 nearest O (at first 1.92 to 1.98 Å away) move about 0.2 Å outwards. At a charge of 0, one O atom nearby moves 1.3 Å towards the site, and then has 1 O at 1.47 Å, while 2 other O atoms move 0.7 to 0.9 Å towards the site. At a charge of +2, one O atom nearby moves 2.6 Å, into the empty site, and then has 2 O at 1.46 to 1.49 Å.", "At a charge of +2, HSE06 leaves a force of 1.7 eV/Å, net of any in the perfect cell, on an atom, so that state might gain up to some tenths of an eV by relaxing. With self-interaction taken out, the study in r²SCAN traps a hole 2.67 eV from the valence-band top, at a charge of −1. Methods can differ by half an eV or more on such a carrier, even on one structure.", "At a charge of +4 at least one starting structure didn't settle, or rearranged the whole cell, and is left out. At a charge of 0 or above, the vacancy's holes can bond the anions around it in many ways. So further starting structures brought those anions together, or moved one towards the empty site. The most promising new structures, if any, were also relaxed in r²SCAN, and count where it finds them clearly lower. A still lower one isn't ruled out.", "The study in r²SCAN has these doubts, which the hybrid hasn't tested. With the Fermi level at the valence-band top, As on Zn's site and a distant vacancy of As together cost 2.7 eV less, so there this vacancy may turn into such a pair.", "HSE06 often makes so wide a gap too narrow, by a few tenths of an eV or, in the widest, by over 2 eV, so levels may lie further from one edge or both than is given, and one just inside the true gap may be missed."]}, "run_times": {"this_property": ["Our DFT code, r²SCAN single point (52 atoms, 16 k-points): 14 s on 16 vCPUs (AMD EPYC).", "Our DFT code, HSE06 single point (52 atoms, 8 k-points): 3.6 min on 32 vCPUs (AMD EPYC).", "Our DFT code, r²SCAN single point with band energies (52 atoms, 36 k-points, bands at 4 k-points): 24 s on 16 vCPUs (AMD EPYC).", "Our DFT code, r²SCAN DFPT Γ-point phonons, permittivity and Born charges with their ground state (52 atoms, 16 k-points, further k-points of its own for the field's response): 5.8 min on 16 vCPUs (AMD EPYC).", "pydefect, finite-size charge corrections, 66 runs: 2 to 3 s each on 4 vCPUs, summing to 2.6 min.", "Its runs, timed or not, include those on the perfect crystal, and the semilocal search for the defect's structures."]}}